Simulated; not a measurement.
{"formula": "SnTaNbO6", "space_group": "P-31c", "property": "elastic stiffness", "method": {"name": "r²SCAN, from the stresses under strains of about 1% with the atoms relaxed, at 0 K", "program": "dft", "known_error": "In our tests of r²SCAN on semiconductors and insulators without moments, the bulk modulus was typically 6% from the measured one (167 crystals), and the shear modulus 4%, mostly too high (57)."}, "notes": ["The constants are the independent ones, in Voigt's notation, with x along a and y in the plane of a and b.", "The first three moduli are a polycrystal's, as Hill's means of Reuss's and Voigt's bounds, and they give the sound speeds and the Debye temperature. The hydrostatic bulk modulus is a single crystal's, in the limit of zero pressure. The minimum conductivity is Cahill's estimate of what vibrations alone would carry in the same solid fully disordered, at high temperature, and isn't the crystal's.", "An elastically stable crystal can still have unstable vibrations.", "The values leave out spin–orbit coupling.", "The remaining notes are on the crystal's structure and ground state.", "The gap in r²SCAN is typically 20 to 30% too narrow, by our tests."], "caution": "Some of these results are doubtful; see the notes after them.", "structure": {"cell": {"a": 5.313, "c": 10.316}, "sites": [["Sn", "2b", 0, 0, 0], ["Ta", "2c", "1/3", "2/3", 0.25], ["Nb", "2d", "2/3", "1/3", 0.25], ["O", "12i", 0.0005, 0.3788, 0.1441]], "relaxed_in": "r²SCAN", "starting_structure": "a calculated one from the Alexandria database"}, "values": {"bulk_modulus_GPa": 101, "shear_modulus_GPa": 43.3, "young_modulus_GPa": 114, "poisson_ratio": 0.31, "elastically_stable": true, "elastic_constants_GPa": {"C11": 241, "C12": 125, "C13": 54.0, "C33": 95.8, "C44": 32.0, "C15": 10.8}, "density_g_per_cm3": 6.44, "hydrostatic_bulk_modulus_GPa": 85.6, "bulk_modulus_bounds_GPa": [85.6, 116], "shear_modulus_bounds_GPa": [39.2, 47.3], "universal_anisotropy_index": 1.4, "bulk_over_shear_modulus": 2.33, "young_moduli_along_x_y_z_GPa": [160, 160, 79.9], "linear_compressibilities_along_x_y_z_per_TPa": [1.43, 1.43, 8.83], "longitudinal_sound_speed_km_per_s": 4.96, "transverse_sound_speed_km_per_s": 2.59, "mean_sound_speed_km_per_s": 2.9, "debye_temperature_K": 358, "minimum_lattice_thermal_conductivity_W_per_m_K": 0.97}, "ground_state": {"method": "r²SCAN", "program": "dft", "energy_above_hull_meV_per_atom": 96, "magnetic_order": "none"}, "notes_on_the_results": {"notes": ["The crystal is so anisotropic that its polycrystal's bulk modulus, and what follows from that, is only a rough guide."]}, "run_times": {"this_property": ["r²SCAN relaxation in a fixed cell for the elastic constants, 5 runs (18 atoms, 75 k-points): from 6 s (1 step) to 37 s (6 steps) on 16 vCPUs (Intel Xeon), summing to 1.9 min."]}}